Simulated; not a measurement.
{"formula": "Ca4Ta2O9", "space_group": "P2_1/c", "property": "orbital make-up of the electronic states", "method": {"name": "r²SCAN, with Löwdin's projections of the states", "program": "our DFT code", "known_error": "In our tests on 61 crystals, our DFT code and VASP agreed within 0.05 eV on a centre and 1 point on a share nine times in ten, but another choice of orbitals often changes a share by 10 to 60% of itself, and typically moves a centre by 0.1 eV, or by 0.3 for an early metal's d and 0.7 for a metal's p."}, "notes": ["Our DFT code projects the states on free atoms' orbitals, made orthogonal by Löwdin's method, and our own script averages over energy, so counts and shares are approximate.", "A shell's centre is the mean energy of the middle 80% of its filled states, over all its element's atoms, and its marks are the means around their 10% and 90% points. Its count includes its share of the bonds, so a formally empty shell has one too.", "What a shell has below the lowest energy that is counted, as in the 2s bands of N, O and F, is left out, so its count can be short.", "Energies are from the valence-band top, and states are counted down to −12 eV. A shell may have gaps between its marks, so its centre is a mean and needn't be a level. Weight in a distant band can pull a mark far out, and the centre too.", "The shares of the highest filled and the lowest empty state are means over any states that are degenerate with them. Those within 0.3 eV can differ, since a flatter band nearby can outweigh that state.", "The rest of the states lies in shells that aren't named, such as most elements' outer s, or in no orbital, as between the atoms. Most metals' empty p shells aren't projected on, so their neighbours' counts and shares take in part of that weight.", "The empty d shell of Ca is projected on for the shares, and not for the counts.", "The d shell of Ca is wide enough to take in part of the neighbours' states, so its weight in the filled states can be too high.", "These states are calculated without spin–orbit coupling, which would split Ta 5d.", "The remaining notes are on the crystal's structure and ground state.", "In a wide-gap oxide of Ti, V, Nb, Ta, Mo or W, the gap in r²SCAN is typically 0 to 15% below the measured edge of absorption, by our tests."], "values": {"filled_shells": {"Ta 5d": {"electrons_per_atom": 2.4, "centre_eV": -3.11, "lower_mark_eV": -4.0, "upper_mark_eV": -1.9}, "O 2p": {"electrons_per_atom": 5.1, "centre_eV": -1.62, "lower_mark_eV": -3.6, "upper_mark_eV": -0.2}}, "shares_within_0.3_eV_of_the_valence_band_top_percent": {"O 2p": 95, "Ca 3d": 3, "the rest": 2}, "shares_within_0.3_eV_of_the_conduction_band_bottom_percent": {"Ta 5d": 71, "O 2p": 14, "Ca 3d": 11, "the rest": 4}, "shares_of_the_highest_filled_state_percent": {"O 2p": 97, "Ca 3d": 1, "the rest": 2}, "shares_of_the_lowest_empty_state_percent": {"Ta 5d": 71, "Ca 3d": 12, "O 2p": 12, "the rest": 5}}, "structure": {"cell": {"a": 9.807, "b": 5.519, "c": 17.046, "beta": 124.04}, "sites": [["Ca", "2a", 0, 0, 0], ["Ca", "2d", 0.5, 0, 0.5], ["Ca", "4e", 0.0463, 0.0196, 0.395], ["Ca", "4e", 0.2855, 0.5033, 0.7709], ["Ca", "4e", 0.3773, 0.0183, 0.0715], ["Ta", "4e", 0.174, 0.5079, 0.3358], ["Ta", "4e", 0.3322, 0.5105, 0.1641], ["O", "4e", 0.0458, 0.699, 0.7498], ["O", "4e", 0.1226, 0.6154, 0.4238], ["O", "4e", 0.172, 0.1702, 0.5533], ["O", "4e", 0.1979, 0.7039, 0.6293], ["O", "4e", 0.2236, 0.0923, 0.735], ["O", "4e", 0.2638, 0.2103, 0.4038], ["O", "4e", 0.378, 0.6783, 0.3987], ["O", "4e", 0.4434, 0.6183, 0.1069], ["O", "4e", 0.48, 0.2089, 0.2176]], "relaxed_in": "r²SCAN", "starting_structure": "a calculated one from the Materials Project"}, "ground_state": {"method": "r²SCAN", "program": "our DFT code", "energy_above_hull_meV_per_atom": 0, "magnetic_order": "none"}, "run_times": {"this_property": ["Our DFT code, r²SCAN single point with density of states, 2 runs (60 atoms, 45 k-points, 240-point k-mesh for the density of states): 4.6 to 4.7 min each on 16 vCPUs (AMD EPYC).", "Of these, the runs added for the analysis of the shells (methods run: r²SCAN) used 74 vCPU-minutes.", "Of these, the runs added for the analysis of the band edges (methods run: r²SCAN) used 75 vCPU-minutes.", "A calculation may also rest on runs that weren't added for it."]}}